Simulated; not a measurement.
{"formula": "CoNi3", "space_group": "I4/mmm", "property": "Bader charges", "method": {"name": "r²SCAN, with Bader's analysis of the density", "program": "our DFT code", "known_error": "In our tests on over 100 crystals, our DFT code's and VASP's mean charges of an element differed by 0.01 e in the median, and by about 0.3 e at most, in perchlorates, where our DFT code's match a calculation with all the electrons."}, "notes": ["A Bader charge is not an oxidation state: in a salt it's usually smaller, and in an alloy it also counts how the atoms share the space.", "Our own script averages the atoms' charges, and gives any maximum of the density on a bond between two like atoms of a non-metal or metalloid to those atoms.", "Electrons between the atoms, as in an electride, count as an atom's unless the density has a maximum there.", "The remaining notes are on the crystal's structure and ground state.", "r²SCAN puts the magnetic metals Cr, Fe and Co too low in energy beside many of their compounds, so one that has been made can seem unstable, most of all where that element is among its competing phases.", "r²SCAN can give a metal moments that are too large, or that the real one lacks, and can choose the wrong order."], "values": {"mean_charges_e": {"Co": 0.2, "Ni": -0.07}, "mean_basin_volumes_Å3": {"Co": 10.3, "Ni": 10.6}}, "structure": {"cell": {"a": 3.467, "c": 7.019}, "sites": [["Co", "2a", 0, 0, 0], ["Ni", "2b", 0, 0, 0.5], ["Ni", "4d", 0, 0.5, 0.25]], "relaxed_in": "r²SCAN", "starting_structure": "a calculated one from the Alexandria database"}, "ground_state": {"method": "r²SCAN", "program": "our DFT code", "energy_above_hull_meV_per_atom": 25, "magnetic_order": "ferromagnetic"}, "notes_on_the_results": {"notes": ["The remaining notes are on the crystal's structure and ground state.", "Another structure of this formula, one built by analogy with a form of CoPt₃, in space group R-3m, lies 9 meV per atom below the crystal."]}, "run_times": {"this_property": ["Our DFT code, r²SCAN single point with Bader charges (4 atoms, 5,488 k-points, spin-polarised): 2.1 min on 4 vCPUs (AMD EPYC)."]}}